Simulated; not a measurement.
{"formula": "TlAsS2", "space_group": "P2_1/c", "property": "relaxed structure and ground state", "method": {"name": "OFR2", "program": "VASP 6.6.1", "in_general": "The crystal is relaxed with density functional theory in VASP, a plane-wave PAW code, using OFR2, a meta-GGA functional that takes the density's Laplacian in place of the orbitals' kinetic energy, with spin. DFT starts from a learned potential's guess (PET-MAD or PET-OMat) where that lies near the starting structure, and from the starting structure too where the guess goes far. A few collinear magnetic orders are tried wherever a moment survives, and the relaxation keeps the starting symmetry unless such an order lowers it. All this is at 0 K, for perfectly ordered crystals, without zero-point energy, spin–orbit coupling, a Hubbard U or long-range dispersion forces. VASP gives the energies, forces and stresses, and our own optimiser moves the atoms and the cell, with the stress corrected for the finite cutoff. In our tests 14 of 17 magnets with up to four atoms gave a result, for 4 to 38 core-hours each, and most larger ones hadn't after three hours on 16 CPUs. Its stress missed its energy's slope by enough to move the volumes of elemental H, Mn and Fe by 4 to 5%, and its forces on Zr were noisy by up to 0.08 eV/Å. Two elements that it doesn't take here converged in it to energies that seem too low by over 0.1 eV per atom, and a compound could do the same.", "caveats": ["Spin–orbit coupling, which is left out, may narrow this gap. In our tests on 202 insulators with thallium, pooled over methods from PBE and r²SCAN to hybrids and G₀W₀, it took 0.15 eV off the gap in the median, and up to 1.0.", "In our tests this functional took one or more elements, which it isn't run on, to energies that seem too low by over 0.1 eV per atom. A compound could do the same."]}, "values": {"volume_Å3_per_atom": 25.64, "density_g_per_cm3": 5.56, "formation_energy_eV_per_atom": -0.294, "band_gap_eV": 1.58, "least_direct_gap_eV": 1.72, "magnetic_order": "none"}, "structure": {"cell": {"a": 6.086, "b": 11.341, "c": 12.29, "beta": 104.69}, "sites": [["Tl", "4e", 0.1632, 0.1831, 0.0555], ["Tl", "4e", 0.2703, 0.5591, 0.8989], ["As", "4e", 0.2262, 0.6665, 0.1941], ["As", "4e", 0.4605, 0.0878, 0.8622], ["S", "4e", 0.1873, 0.5599, 0.6506], ["S", "4e", 0.2665, 0.0385, 0.6793], ["S", "4e", 0.283, 0.6836, 0.3767], ["S", "4e", 0.417, 0.2106, 0.3313]], "relaxed_in": "OFR2", "starting_structure": "a measured one from the Crystallography Open Database", "before_relaxation": {"space_group": "P2_1/c", "cell": {"a": 6.114, "b": 11.313, "c": 12.296, "beta": 104.21}, "sites": [["Tl", "4e", 0.1628, 0.1879, 0.0523], ["Tl", "4e", 0.2644, 0.5557, 0.8989], ["As", "4e", 0.227, 0.6649, 0.1948], ["As", "4e", 0.466, 0.0863, 0.8647], ["S", "4e", 0.188, 0.557, 0.651], ["S", "4e", 0.271, 0.039, 0.683], ["S", "4e", 0.285, 0.689, 0.378], ["S", "4e", 0.425, 0.212, 0.333]]}}, "measured": ["Measured at an unlisted temperature: a = 6.114 Å, b = 11.313 Å, c = 12.296 Å and β = 104.21° (Balić-Žunić et al., Neues Jahrbuch für Mineralogie, Abhandlungen 168, 213, 1995; COD 9011731). The relaxed volume is 0.5% smaller. In the measured cell, the relaxed fractional coordinates put every atom within 0.07 Å of its measured place."], "notes_on_the_results": {"notes": ["Relaxed TlAsS₂: space group P2_1/c, 32 atoms in the primitive cell, 25.64 Å³ per atom, 5.56 g/cm³", "Neighbours: Tl1 has 6 S at 2.98 to 3.49 Å and 1 As at 3.50 Å [1 more S at 3.69 Å]. Tl2 has 5 S at 2.93 to 3.35 Å and 1 Tl at 3.50 Å [1 more S at 3.63 Å]. As1 has 3 S (1 at 2.19, 1 at 2.32 and 1 at 2.35 Å) [AsS₃ trigonal pyramid]. As2 has 3 S (1 at 2.21, 1 at 2.32 and 1 at 2.33 Å) and 1 Tl at 3.50 Å. S1 and S3 have 1 As at 2.19 to 2.21 Å and 3 Tl at 2.93 to 3.26 Å. S2 has 2 As at 2.33 and 2.35 Å (102° apart) and 3 Tl (1 at 3.17, 1 at 3.21 and 1 at 3.49 Å). S4 has 2 As at 2.32 Å (99° apart) and 2 Tl at 3.35 and 3.36 Å.", "DFT ends in this structure both from the starting structure and from a learned potential's guess.", "Formation energy: −0.294 eV per atom, from hcp Tl (space group P6_3/mmc), grey As (space group R-3m) and orthorhombic S₈ (space group Fddd).", "Magnetism: no moments survive from a start with parallel spins.", "Band gap (OFR2): 1.58 eV, indirect, from a point near k = (0.42, 0, −0.4) to Γ. The least direct gap is 1.72 eV, at a point near k = (0.48, 0, −0.18). Spin–orbit coupling, which is left out, may narrow this gap. In our tests on 202 insulators with thallium, pooled over methods from PBE and r²SCAN to hybrids and G₀W₀, it took 0.15 eV off the gap in the median, and up to 1.0. Here k is in the reciprocal axes of the conventional cell."]}, "run_times": {"this_calculation": ["The learned potential PET-MAD, first guess at the structure, which DFT may not use (32 atoms): 12 s on 4 vCPUs (Intel Xeon).", "VASP, OFR2 single point, 2 runs (32 atoms, 6 k-points, spin-polarised, light settings): 6.4 to 6.6 min each on 16 vCPUs (AMD EPYC).", "The learned potential PET-OMat, finite-difference Hessian to precondition DFT's relaxation, 3 runs (32 atoms): 13 to 17 s each on 4 vCPUs, summing to 46 s.", "VASP, OFR2 relaxation, 2 runs (32 atoms, 6 k-points): 20 min (5 steps) and 32 min (8 steps) on 16 vCPUs.", "VASP, OFR2 relaxation (32 atoms, 24 k-points, 4 steps): 26 min on 32 vCPUs (AMD EPYC).", "VASP, OFR2 single point with band energies (32 atoms, 12 k-points, bands at 130 k-points): 72 min on 16 vCPUs (AMD EPYC).", "Together these used 51 vCPU-hours."]}}